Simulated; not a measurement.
{"formula": "Cu2Ga2Se3S", "space_group": "C2", "property": "point defect", "of": {"defect": "Cu vacancy"}, "method": {"name": "r²SCAN supercell at one k-point, searched from several starting structures in PBEsol, corrected for its size, and set against HSE06's band edges", "program": "VASP 6.6.1, with our DFT code for the band edges and the permittivity, and pydefect 0.10.1 for the correction", "known_error": "This sort of defect wasn't checked systematically, but donors' levels deeper than 0.1 eV were 0.4 eV from measured ones on average, and anion vacancies' 0.6 eV; formation energies were 0.5 eV off for Schottky and Frenkel pairs, nearly all in halides, and a like calculation of neutral oxygen vacancies was 0.8 eV off."}, "notes": ["Charges from +1 to −1 were calculated, in a supercell of 48 atoms whose images lie 10.3 Å apart. There, at one mean-value k-point, away from Γ, VASP relaxed six defect structures with PBEsol, and then, with r²SCAN, the best at each charge that the defect held. A relaxation stops, often at its first step in the second functional, once it is predicted to gain under 4 meV more in the first or 8 meV in the second, and that gain is counted. One that runs out of steps may have up to 50 meV left. The size correction (after Kumagai and Oba) uses a static permittivity of 11.0 to 11.8 by axis.", "The remaining notes are on the crystal's structure and ground state.", "r²SCAN puts Cu's and Ag's filled d levels too high, so such a compound's gap is typically 0.6 to 1.1 eV too narrow, and can close."], "structure": {"cell": {"a": 12.236, "b": 5.542, "c": 5.526, "beta": 116.53}, "sites": [["Cu", "4c", 0.1177, 0, 0.8518], ["Ga", "4c", 0.1232, 0.4804, 0.3787], ["Se", "2a", 0, 0.7396, 0], ["Se", "4c", 0.2502, 0.735, 0.7568], ["S", "2b", 0, 0.2409, 0.5]], "relaxed_in": "r²SCAN", "starting_structure": "a calculated one from the Open Quantum Materials Database"}, "values": {"host_band_gap_eV": 1.54, "stable_charges": [0, -1], "transition_levels": [{"charges": "0/-1", "above_valence_band_eV": 0.05, "below_conduction_band_eV": 1.49, "kind": "shallow acceptor"}], "formation_energy_with_fermi_level_at_valence_band_top_eV": {"0": 0.44, "-1": 0.48}, "formation_energy_with_fermi_level_in_mid_gap_eV": -0.28, "growth_for_these_energies": {"favours_the_defect": "most", "chemical_potentials_from_elements_at_0_K_eV": {"Cu": -0.54}, "in_equilibrium_with": ["elemental Se", "solid CuGaS₂ from the Materials Project", "solid Ga₂Se₃ from the Materials Project"]}, "opposite_growth": {"chemical_potentials_from_elements_at_0_K_eV": {"Cu": 0.0}, "in_equilibrium_with": ["elemental Cu"], "adds_to_formation_energy_eV": 0.54}}, "ground_state": {"method": "r²SCAN", "program": "our DFT code", "energy_above_hull_meV_per_atom": 4, "magnetic_order": "none"}, "notes_on_the_results": {"notes": ["Aligned by the mean electrostatic potential, HSE06's valence-band top lies 0.61 eV below r²SCAN's, and its conduction-band bottom 0.20 eV above r²SCAN's, whose gap is 0.73 eV with the supercell's settings. Unless it is said below, a deep level stays put while those edges move, so its depth changes by that edge's shift.", "The level (0/−1) is shallow: no deeper state of its hole was found by a search that began in PBEsol, and a hydrogen-like model with a calculated band mass of 0.45 free-electron masses binds it by roughly 0.048 eV.", "At a charge of −1, its nearest S (at first 2.27 Å away) moves about 0.05 Å inwards, and its 3 nearest Se (at first 2.42 Å away) move about 0.1 Å inwards.", "These energies put the crystal 4 meV per atom above its competing phases of other formulas, which is within the functional's error, so it is taken as level with them, which narrows the chemical potentials' range or fixes them.", "With the Fermi level less than 1.05 eV below the conduction-band bottom its energy is below zero, so it would form until it had pushed the Fermi level back."]}, "run_times": {"this_property": ["Our DFT code, r²SCAN single point (8 atoms, 60 k-points): 14 s on 4 vCPUs (AMD EPYC).", "Our DFT code, HSE06 single point (8 atoms, 5×5×5 k-mesh): 1.7 min on 16 vCPUs (AMD EPYC).", "Our DFT code, r²SCAN single point with band energies (8 atoms, 135 k-points, bands at 4 k-points): 16 s on 4 vCPUs (AMD EPYC).", "Our DFT code, r²SCAN DFPT Γ-point phonons, permittivity and Born charges with their ground state (8 atoms, 245 k-points, further k-points of its own for the field's response): 2.4 min on 16 vCPUs (AMD EPYC).", "pydefect, finite-size charge corrections, 5 runs: 1 to 2 s each on 4 vCPUs (AMD EPYC), summing to 9 s.", "Its runs, timed or not, include those on the perfect crystal, and any on an element, but not those behind its hull of competing phases."]}}